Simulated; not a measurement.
{"formula": "RbAuPaTe3", "space_group": "Cmcm", "property": "altermagnetism and spin splitting", "method": {"name": "r²SCAN+rVV10", "program": "dft", "known_error": "Its classing of a given order agreed with a second analysis for all 137 antiferromagnets in our tests, so it is as sure as the calculated order and structure."}, "notes": ["The values leave out spin–orbit coupling.", "The remaining notes are on the crystal's structure and ground state.", "Few compounds of Pa have been made, so a missing competing phase is likelier than usual.", "A partly filled 5f shell has several states in r²SCAN, and a calculation can end in one that is up to 0.1 eV per atom above the lowest, with another gap and another ranking of the magnetic orders.", "The moments on protactinium are the spins alone, without the orbital moment, which opposes the spin and is usually as large or larger. The real moments on protactinium, and their order, may be quite different, or they may vanish.", "With moments on an open 5f shell, the gap in r²SCAN+rVV10 was typically one to two thirds of HSE06's in our tests, both without spin–orbit coupling, which may narrow them.", "With spin–orbit coupling a gap in r²SCAN+rVV10 is usually too narrow, so it needn't be nearer the real one than the gap without.", "r²SCAN+rVV10 can choose the wrong magnetic order, or give one to a crystal that really has none."], "caution": "The crystal's structure or ground state is in some doubt; see the notes after the results.", "structure": {"cell": {"a": 4.435, "b": 15.92, "c": 11.471}, "sites": [["Rb", "4c", 0, 0.2469, 0.25], ["Au", "4c", 0, 0.5367, 0.25], ["Pa", "4a", 0, 0, 0], ["Te", "4c", 0, 0.9285, 0.25], ["Te", "8f", 0, 0.3676, 0.5501]], "relaxed_in": "r²SCAN+rVV10", "starting_structure": "a guess, made by putting other elements into another crystal's structure, and relaxing or resizing it with learned potentials"}, "values": {"is_altermagnet": false, "largest_spin_moment_within_a_sphere_μB": 1.08, "best_other_order_less_best_altermagnet_meV_per_magnetic_atom": -3.3}, "ground_state": {"method": "r²SCAN+rVV10", "program": "dft", "energy_above_hull_meV_per_atom": 0, "magnetic_order": "antiferromagnetic"}, "notes_on_the_results": {"notes": ["In the calculated order, spins are opposed in all of the Pa–Pa pairs at 4.43 Å and in all at 5.74 Å. The real crystal's pattern can be another.", "It isn't an altermagnet, since a translation takes one spin's atoms to the other's, which makes the two spins' bands the same at every k-point. Of the orders that were searched, the best altermagnet lies 3.3 meV per Pa higher.", "The remaining notes are on the crystal's structure and ground state.", "The ground state's band edges weren't searched for again with spin–orbit coupling, so its gap with that may be too wide."]}}